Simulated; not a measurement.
{"formula": "Ni2TiAl", "space_group": "Fm-3m", "property": "relaxed structure and ground state", "method": {"name": "B3LYP", "program": "dft", "in_general": "The crystal is relaxed with density functional theory in a plane-wave PAW code, using B3LYP, a hybrid functional that was fitted to molecules, with a fifth of exact exchange, with spin. DFT starts from a learned potential's guess (PET-MAD or PET-OMat) where that lies near the starting structure, and from the starting structure too where the guess goes far. A few collinear magnetic orders are tried wherever a moment survives, and the relaxation keeps the starting symmetry unless such an order lowers it. All this is at 0 K, for perfectly ordered crystals, without zero-point energy, spin–orbit coupling, a Hubbard U or long-range dispersion forces. Here r²SCAN relaxes each crystal first and searches its magnetic orders. B3LYP then relaxes it again on a coarser k-mesh, and its energy is corrected to the usual mesh by the change that r²SCAN shows between the two. In HSE06, where we tested it, that leaves an error of about 2 meV per atom in an insulator, and up to 20 in a metal. Where both functionals give a crystal no moments and a gap of over 0.15 eV, and r²SCAN shows that the coarser mesh displaces its structure, that is corrected in the same way.", "caveats": ["Elemental Ni's magnetic order and energy are in doubt, since its d orbitals have several states. In our tests in HSE06, a ferromagnet of lower symmetry lay 0.05 eV per atom below the cubic one that was compared."]}, "notes": ["B3LYP began from r²SCAN's result, and ran on a coarser k-mesh. Its energy is corrected to the usual mesh by the change that r²SCAN shows between the two, which in a metal leaves it uncertain by 5 to 20 meV per atom.", "Elemental Ni's magnetic order and energy are in doubt, since its d orbitals have several states. In our tests in HSE06, a ferromagnet of lower symmetry lay 0.05 eV per atom below the cubic one that was compared."], "structure": {"cell": {"a": 5.897}, "sites": [["Ni", "8c", 0.25, 0.25, 0.25], ["Ti", "4a", 0, 0, 0], ["Al", "4b", 0.5, 0.5, 0.5]], "relaxed_in": "B3LYP", "starting_structure": "a calculated one from the Materials Project", "before_relaxation": {"space_group": "Fm-3m", "cell": {"a": 5.845}, "sites": [["Ni", "8c", 0.25, 0.25, 0.25], ["Ti", "4a", 0, 0, 0], ["Al", "4b", 0.5, 0.5, 0.5]]}}, "values": {"volume_Å3_per_atom": 12.81, "density_g_per_cm3": 6.23, "band_gap_eV": 0.0, "magnetic_order": "ferromagnetic", "net_spin_moment_μB_per_formula_unit": 0.6, "largest_atomic_spin_moment_μB": 0.19}, "notes_on_the_results": {"notes": ["Relaxed Ni₂TiAl: space group Fm-3m, 4 atoms in the primitive cell, 12.81 Å³ per atom, 6.23 g/cm³", "Neighbours: Ni has 4 Al at 2.55 Å, 4 Ti at 2.55 Å and 6 Ni at 2.95 Å. Ti has 8 Ni at 2.55 Å and 6 Al at 2.95 Å. Al has 8 Ni at 2.55 Å and 6 Ti at 2.95 Å.", "Formation energy: −0.673 eV per atom, from ferromagnetic fcc Ni (space group Fm-3m), hcp Ti (space group P6_3/mmc) and fcc Al (space group Fm-3m).", "Magnetism: ferromagnetic, with a net moment of 0.60 μB per formula unit (μ₀M = 0.137 T). The moments within atomic spheres, whose radii are about 0.4 of each atom's shortest bond and so grow with it, are Ni 0.18, Ti 0.19 μB. r²SCAN gives smaller moments or none. These came from a start with parallel high spins in B3LYP, which ended 6 meV per atom below its run from r²SCAN's state, before any atom moved. Opposed spins of that size weren't tried, so they may lie lower.", "The d or f electrons can settle in several states. Started with a U on them, they end 6 meV per atom lower than from the usual start, before B3LYP moves any atom, and that state is given. The U itself isn't in the result. In a metal so small a difference may come from the coarse k-mesh, so the other state may be the lower.", "r²SCAN had relaxed the crystal to 12.49 Å³ per atom.", "Band gap (B3LYP): none, so it is a metal."]}, "run_times": {"this_calculation": ["r²SCAN single point, 22 runs: from 3 s (4 atoms, 9×9×9 k-mesh, spin-polarised, light settings) to 22 s (8 atoms, 2,048 k-points, spin-polarised) on 4 vCPUs, summing to 3.3 min.", "r²SCAN single point (8 atoms, 432 k-points, spin-polarised, light settings): 8 s on 16 vCPUs (Intel Xeon).", "r²SCAN relaxation, 3 runs (4 atoms, 5 steps): from 10 s (9×9×9 k-mesh, spin-polarised) to 12 s (16×16×16 k-mesh) on 4 vCPUs (Intel Xeon), summing to 34 s.", "B3LYP single point, 3 runs (4 atoms, 432 k-points): from 17 s to 2.6 min (spin-polarised) on 16 vCPUs (AMD EPYC), summing to 3.5 min.", "B3LYP relaxation, 2 runs (4 atoms, 432 k-points, 4 steps): 59 s and 2.2 min (spin-polarised) on 16 vCPUs (AMD EPYC).", "Together these used 2.1 vCPU-hours."]}}